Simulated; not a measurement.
{"formula": "CdIn4As4S", "space_group": "R3m", "property": "Seebeck coefficient against doping and temperature", "of": {"carriers": "holes"}, "method": {"name": "Boltzmann equation at a constant relaxation time, on r²SCAN's bands with spin–orbit coupling and without rVV10", "program": "The DFT code and BoltzTraP2 26.3.1", "known_error": "In our tests on six undoped semimetals at 300 K, it had the wrong sign in four, and missed the measured coefficients by 9 to 177 μV/K. In later tests with the DFT code on ScAs and WSi₂, whose bands overlap by over 1 eV, it had the right signs, and missed their small coefficients by up to 7 μV/K. In our tests on 18 doped crystals with gaps under 1 eV in r²SCAN, it missed 76 measured coefficients by 24 μV/K in the median, and nine in ten by under 100. Our checks add no k-points between the lines that a note describes, so a value can occasionally be off by several times what they show, above all where many bands cross near an edge, as in a supercell."}, "notes": ["The undoped values hang on the gap, and the coefficient above all on the assumption that electrons and holes have the same relaxation time.", "Each mass is that of one parabolic band with as many holes and the same conductivity or Seebeck coefficient. Those are of the holes alone, and count the undoped crystal's own among them.", "While one sign of carrier conducts, the coefficient depends on how the relaxation time changes with energy, and not on its length. The second set of values has scattering in proportion to the density of states, which in doped crystals missed measurements by more, nearly always falling short, and sometimes had the wrong sign.", "Doping only moves the Fermi level in the static crystal's bands, which is crude at 10²¹ per cm³. Phonon drag and polarons are left out, and whether the crystal can be so doped or so heated isn't calculated."], "caution": "Some of these results are doubtful; see the notes after them.", "values": {"net_doping_per_cm3": [1e+18, 1e+19, 1e+20, 1e+21], "seebeck_coefficient_microvolt_per_K": {"300 K": [228, 151, 68, 30], "600 K": [-81, 178, 136, 60], "900 K": [-97, 34, 185, 91]}, "seebeck_coefficient_with_scattering_by_density_of_states_microvolt_per_K": {"300 K": [-228, 30, 11, 1], "600 K": [-102, -178, -20, 5], "900 K": [-72, -117, -130, 14]}, "seebeck_coefficient_by_axis_microvolt_per_K": {"a": {"300 K": [246, 151, 68, 23], "600 K": [-51, 196, 135, 51], "900 K": [-73, 75, 183, 81]}, "c": {"300 K": [null, 115, 90, 103], "600 K": [-200, -184, 204, 151], "900 K": [-175, -196, 245, 172]}}, "conductivity_over_relaxation_time_1e18_per_ohm_m_s": {"300 K": [0.12, 0.8, 3.4, 27], "600 K": [0.5, 0.6, 3.4, 27], "900 K": [1.3, 0.97, 3.4, 26]}, "conductivity_over_relaxation_time_by_axis_1e18_per_ohm_m_s": {"a": {"300 K": [0.17, 1.2, 5.1, 37], "600 K": [0.6, 0.86, 5.1, 36], "900 K": [1.4, 1.2, 4.9, 35]}, "c": {"300 K": [null, 0.036, 0.096, 6.4], "600 K": [0.3, 0.088, 0.14, 7.4], "900 K": [0.89, 0.44, 0.28, 8.0]}}, "undoped_seebeck_coefficient_microvolt_per_K": {"300 K": -133, "600 K": -113, "900 K": -105}, "undoped_seebeck_coefficient_with_scattering_by_density_of_states_microvolt_per_K": {"300 K": -139, "600 K": -82, "900 K": -66}, "undoped_seebeck_coefficient_by_axis_microvolt_per_K": {"a": {"300 K": -113, "600 K": -93, "900 K": -85}, "c": {"300 K": null, "600 K": -181, "900 K": -169}}, "undoped_conductivity_over_relaxation_time_1e18_per_ohm_m_s": {"300 K": 0.12, "600 K": 0.61, "900 K": 1.4}, "undoped_conductivity_over_relaxation_time_by_axis_1e18_per_ohm_m_s": {"a": {"300 K": 0.15, "600 K": 0.71, "900 K": 1.5}, "c": {"300 K": null, "600 K": 0.42, "900 K": 0.99}}, "undoped_carriers_of_each_sign_per_cm3": {"300 K": 1.3e+17, "600 K": 1.1e+18, "900 K": 3.3e+18}, "fermi_level_below_the_valence_band_top_eV": {"300 K": [-0.05, 0.02, 0.14, 0.47], "600 K": [-0.13, -0.04, 0.12, 0.45], "900 K": [-0.2, -0.12, 0.08, 0.43]}, "conductivity_mass_in_electron_masses": {"300 K": [0.28, 0.35, 0.83, 1.0], "600 K": [0.53, 0.56, 0.82, 1.1], "900 K": [0.71, 0.72, 0.85, 1.1]}, "seebeck_mass_in_electron_masses": {"300 K": [0.29, 0.29, 0.5, 0.99], "600 K": [0.39, 0.4, 0.58, 1.0], "900 K": [0.53, 0.54, 0.66, 1.1]}, "highest_power_factor_over_relaxation_time_1e10_W_per_m_K2_s": {"300 K": 2.8, "600 K": 9.7, "900 K": 21}, "doping_at_that_power_factor_per_cm3": {"300 K": 3e+20, "600 K": 1e+21, "900 K": 1e+21}, "seebeck_coefficient_at_that_power_factor_microvolt_per_K": {"300 K": 57, "600 K": 60, "900 K": 91}, "with_a_coefficient_of_at_least_100_microvolt_per_K": {"highest_power_factor_over_relaxation_time_1e10_W_per_m_K2_s": {"300 K": 1.8, "600 K": 8.7, "900 K": 20}, "doping_at_that_power_factor_per_cm3": {"300 K": 8e+18, "600 K": 3e+20, "900 K": 7e+20}, "seebeck_coefficient_at_that_power_factor_microvolt_per_K": {"300 K": 169, "600 K": 100, "900 K": 100}}, "gap_of_these_bands_eV": 0.09}, "structure": {"cell": {"a": 4.275, "c": 52.262}, "sites": [["Cd", "3a", 0, 0, 0], ["In", "3a", 0, 0, 0.1996], ["In", "3a", 0, 0, 0.3983], ["In", "3a", 0, 0, 0.6003], ["In", "3a", 0, 0, 0.7988], ["As", "3a", 0, 0, 0.1489], ["As", "3a", 0, 0, 0.5496], ["As", "3a", 0, 0, 0.7481], ["As", "3a", 0, 0, 0.9504], ["S", "3a", 0, 0, 0.3504]], "relaxed_in": "r²SCAN+rVV10", "starting_structure": "a calculated one from the Materials Project"}, "ground_state": {"method": "r²SCAN+rVV10", "program": "dft", "energy_above_hull_meV_per_atom": 13, "magnetic_order": "none"}, "notes_on_the_results": {"notes": ["The undoped crystal's own electrons and holes change the coefficient by 10 μV/K or more up to 10¹⁸ per cm³ at 300 K, up to 10¹⁹ at 600 K and up to 10²⁰ at 900 K, and the second set's often at heavier doping and lower temperature too. Those values, of which some even have their sign reversed, hang on the gap, and on giving electrons and holes the same relaxation time. r²SCAN usually makes a gap too narrow. HSE06 gives these bands a gap of 0.39 eV.", "The bands have a gap of 0.09 eV, against a gap of 0.19 eV without spin–orbit coupling. A narrow gap or an overlap can change much with the method, and these results with it.", "The sums count the calculated bands' states within 1.2 eV of the band edges, with BoltzTraP2's limit on the Fermi function's argument (fd._FD_XMAX) set to 60. For the second set, our script finds the mean squared velocity at each energy in bins of 0.005 meV, on up to eight randomly shifted k-meshes.", "BoltzTraP2 interpolated the bands from 355 k-points that symmetry leaves distinct, and misses further points near the edges by about 1 meV. The crystal's lattice planes lie up to 17.4 Å apart, so each k-point near a band edge was put on a line of 16 across the zone, at right angles to those planes. As a check, the sums were repeated with lines of half as many, and with a Fourier series that is smoother from one line to the next, and on a coarser mesh of the interpolated bands, each time with other random shifts. That changes the given tables of Seebeck coefficients and conductivities by 5% or less, with a coefficient's size taken as at least 86 μV/K and at most 500. Any that it changes by over 5%, or doesn't give, is null, as is an axis's coefficient wherever its conductivity is. So is any mass or power factor that rests on one, or itself changes by over 10%, or whose best doping isn't settled.", "The values without an axis are for grains of all orientations side by side. It can conduct under 5% as well along c as it does at best, so the coefficient there is of little use, and a few carriers of the other sign can set it.", "The highest power factor is sought among the dopings of 10¹⁷ to 10²¹ per cm³ that give the coefficient the carriers' own sign, and leave the Fermi level within 0.5 eV of the gap. At 600 and 900 K it is still rising at one of those limits. At 300, 600 and 900 K its coefficient is under 100 μV/K in size, so the carriers' own conduction of heat would leave a poor thermoelectric.", "The remaining notes are on the crystal's structure and ground state.", "In r²SCAN+rVV10, a gap as narrow as this crystal's is often half the real one, or less."]}, "run_times": {"this_property": ["r²SCAN single point, 2 runs (10 atoms): 8 s (49 k-points) and 16 s (169 k-points) on 4 vCPUs (AMD EPYC).", "r²SCAN single point with band energies, 3 runs (10 atoms, 100 k-points): from 12 s (bands at 8 k-points) to 32 s (bands at 55 k-points) on 4 vCPUs (AMD EPYC), summing to 56 s.", "r²SCAN+SOC single point with band energies, 6 runs (10 atoms, 100 k-points): from 16 s (bands at 6 k-points) to 3.6 min (bands at 151 k-points) on 16 vCPUs, summing to 7.3 min.", "BoltzTraP2, band interpolation and Boltzmann transport, 4 runs (10 atoms, 22 bands): from 29 s to 50 s (both of those: 355 irreducible k-points) on 4 vCPUs (AMD EPYC), summing to 2.5 min.", "Together these used 2.2 vCPU-hours."]}}